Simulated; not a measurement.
{"formula": "Rb3Bi3ZrS8", "space_group": "R-3m", "property": "spin–orbit splittings at the band edges", "method": {"name": "r²SCAN with spin–orbit coupling", "program": "dft", "known_error": "In our tests on 11 semiconductors with no atom heavier than tellurium, r²SCAN's split-off energies were typically 5% under the measured ones (in Carrier and Wei, arXiv:cond-mat/0403409), while its gaps are usually too narrow, and its spin splittings have had only one test against measurement (Sakano et al., arXiv:1205.3005)."}, "notes": ["The bands, and so the gap, were made self-consistent with spin–orbit coupling, with no atom moved.", "The crystal has an inversion, which with time reversal keeps every level twofold, so no band's spins are split.", "Coordinates of k are in the reciprocal axes of the conventional cell.", "The remaining notes are on the crystal's structure and ground state.", "Without spin–orbit coupling, the gap in r²SCAN+rVV10 of a compound of Pb, Bi or Po can be far wider than the real one, as it is in PbTe and Bi₂Te₃.", "With spin–orbit coupling a gap in r²SCAN+rVV10 is usually too narrow, so it needn't be nearer the real one than the gap without."], "structure": {"cell": {"a": 8.047, "c": 23.349}, "sites": [["Rb", "9d", 0.5, 0, 0.5], ["Bi", "9e", 0.5, 0, 0], ["Zr", "3a", 0, 0, 0], ["S", "6c", 0, 0, 0.2653], ["S", "18h", 0.1547, 0.8453, 0.0628]], "relaxed_in": "r²SCAN+rVV10", "starting_structure": "a calculated one from the Alexandria database"}, "values": {"r²SCAN_gap_without_the_coupling_eV": 2.14, "r²SCAN_gap_with_the_coupling_eV": 1.57, "valence_top_at": "zone-boundary point k = (0.5, 0, 0.5)", "conduction_bottom_at": "zone-boundary point k = (0, 0, 1.5)", "valence_spin_splitting_meV": 0, "valence_spin_splitting_coefficient_α_eV_Å": 0, "conduction_spin_splitting_meV": 0, "conduction_spin_splitting_coefficient_α_eV_Å": 0}, "ground_state": {"method": "r²SCAN+rVV10", "program": "dft", "energy_above_hull_meV_per_atom": 4, "magnetic_order": "none"}, "notes_on_the_results": {"notes": ["Without the coupling, neither edge is a threefold level that lies clear of the other bands, so no split-off energy is given."]}, "run_times": {"this_property": ["r²SCAN single point, 2 runs (15 atoms): 11 s (25 k-points) and 21 s (108 k-points) on 4 vCPUs (Intel Xeon).", "r²SCAN single point with band energies (15 atoms, 25 k-points, bands at 37 k-points): 7 s on 16 vCPUs (AMD EPYC).", "r²SCAN single point with band energies (15 atoms, 25 k-points, bands at 27 k-points): 29 s on 4 vCPUs (Intel Xeon).", "r²SCAN+SOC single point with band energies (15 atoms, 25 k-points, with a search for the band edges over many further k-points): 18 s on 16 vCPUs (Intel Xeon).", "Together these used 11 vCPU-minutes."]}}